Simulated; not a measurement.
{"formula": "Sb2TeSe2", "space_group": "Pnma", "property": "electric field gradients and quadrupole couplings", "method": {"name": "r²SCAN+rVV10", "program": "dft", "known_error": "In our tests on 74 crystals, 83 quadrupole couplings of various elements lay typically 10% from the measured ones, and within 25% four times in five, though small ones can be far off."}, "notes": ["The gradients are for atoms at rest. Vzz is the tensor's principal value of largest size. A coupling is the size of eQVzz/h, for the isotope's tabulated quadrupole moment Q (Stone, IAEA, INDC(NDS)-0833, 2021). A site's number counts its element's sites in the structure's order.", "Spin–orbit coupling is left out, which can move the gradients at and beside Sb and Te. In our tests it moved some heavy elements' by next to nothing, and Bi's in Bi₂Se₃ by over half.", "The remaining notes are on the crystal's structure and ground state.", "Without spin–orbit coupling, a narrow gap in r²SCAN+rVV10 of a compound of Sb, Te, Hg or Tl can be too wide as well as too narrow."], "caution": "The crystal's structure or ground state is in some doubt; see the notes after the results.", "structure": {"cell": {"a": 8.672, "b": 5.703, "c": 12.73}, "sites": [["Sb", "4c", 0.1565, 0.25, 0.094], ["Sb", "4c", 0.1473, 0.25, 0.7719], ["Te", "4c", 0.3723, 0.25, 0.9305], ["Se", "4c", 0.3705, 0.25, 0.2387], ["Se", "4c", 0.399, 0.25, 0.5992]], "relaxed_in": "r²SCAN+rVV10", "starting_structure": "a calculated one from the Alexandria database"}, "values": {"sites": {"Sb1": {"Vzz_1e21_V_per_m2": -13.0, "asymmetry": 0.66, "Vzz_axis": "at 62° to its shortest bond (to Se)", "isotope": "121Sb", "quadrupole_coupling_size_MHz": 171, "highest_NQR_line_MHz": 47.9}, "Sb2": {"Vzz_1e21_V_per_m2": -19.1, "asymmetry": 0.14, "Vzz_axis": "at 84° to its shortest bond (to Se)", "isotope": "121Sb", "quadrupole_coupling_size_MHz": 251, "highest_NQR_line_MHz": 75.1}, "Te": {"Vzz_1e21_V_per_m2": -57.5, "asymmetry": 0.24}, "Se1": {"Vzz_1e21_V_per_m2": -38.3, "asymmetry": 0.08}, "Se2": {"Vzz_1e21_V_per_m2": -16.5, "asymmetry": 0.25}}}, "ground_state": {"method": "r²SCAN+rVV10", "program": "dft", "energy_above_hull_meV_per_atom": 92, "magnetic_order": "none"}, "notes_on_the_results": {"notes": ["By Löwdin's projections, Sb1's p orbital along the axis of Vzz holds 0.94 electrons, and the two across it 0.84 each on average; Sb2's p orbital along the axis of Vzz holds 0.98 electrons, and the two across it 0.82 each on average. These counts move charge from anions to cations, so they compare only between sites with like neighbours, and to about 0.03 electron. In our tests an imbalance of under 0.2 electron followed the gradient poorly.", "The remaining notes are on the crystal's structure and ground state.", "Another structure of this formula, one from the Materials Project in space group R3m, whose strongest bonds, judged by their lengths, form layers, lies 83 meV per atom below the crystal.", "The ground state's band edges weren't searched for again with spin–orbit coupling, so its gap with that may be too wide."]}, "run_times": {"this_property": ["r²SCAN+rVV10 single point with electric field gradients (20 atoms, 60 k-points): 23 s on 16 vCPUs (AMD EPYC).", "r²SCAN+rVV10 single point (20 atoms, 60 k-points): 25 s on 16 vCPUs (AMD EPYC).", "Together these used 13 vCPU-minutes."]}}